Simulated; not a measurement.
{"formula": "C11H11BF2O3S", "space_group": "P-1", "property": "relaxed structure and formation energy", "method": {"name": "r²SCAN+rVV10", "program": "dft", "known_error": "On molecular and organic crystals with hydrogen in our tests, none with a Hubbard U, it put 14 formation energies 0.1 eV per atom below their measured enthalpies, and made volumes 5% too small, on average. Its competing phases and elements may have used any of our builds. Put on one zero, their energies agreed within 0.13 meV per atom in nine of ten, but about one magnetic run in fifty ended in another state."}, "notes": ["A learned potential took the relaxation's first steps, and DFT finished it. No distortion of lower symmetry was looked for, except any that an order of spins or orbitals brings, so the crystal may be unstable against one.", "The hull is built from a list of measured and predicted phases of these elements, in the same method. Most of those were relaxed by a learned potential and then loosely by DFT, which in a few left the potential's cell as it was.", "The formation energy leaves out zero-point energy, which matters with so much hydrogen.", "The cohesive energy is relative to free atoms, and not to free molecules.", "An organic compound can lie far above the hull and still keep, since its bonds change only over high barriers.", "The groups are judged by their atoms' distances, and leave out bonds to metals.", "A label such as C1 counts that element's sites, in the structure's order.", "Our list of phases has no other structure of this formula, so none was compared.", "In a crystal of molecules, the gap in r²SCAN+rVV10 was typically 35 to 45% narrower than by G₀W₀ in our tests."], "structure": {"cell": {"a": 7.919, "b": 7.805, "c": 10.808, "alpha": 104.11, "beta": 101.79, "gamma": 113.22}, "sites": [["C", "2i", 0.0169, 0.2509, 0.4664], ["C", "2i", 0.095, 0.2112, 0.6908], ["C", "2i", 0.1537, 0.2686, 0.5867], ["C", "2i", 0.1748, 0.7891, 0.548], ["C", "2i", 0.2286, 0.2274, 0.8025], ["C", "2i", 0.2493, 0.5984, 0.0531], ["C", "2i", 0.297, 0.8181, 0.6721], ["C", "2i", 0.3513, 0.3418, 0.5995], ["C", "2i", 0.3737, 0.1079, 0.1357], ["C", "2i", 0.4265, 0.3043, 0.8147], ["C", "2i", 0.4879, 0.3614, 0.7119], ["H", "2i", 0.0573, 0.8504, 0.3173], ["H", "2i", 0.1836, 0.1785, 0.8813], ["H", "2i", 0.1789, 0.5904, 0.9529], ["H", "2i", 0.1948, 0.4492, 0.0582], ["H", "2i", 0.2307, 0.8008, 0.4658], ["H", "2i", 0.2211, 0.6925, 0.1305], ["H", "2i", 0.2203, 0.0694, 0.1149], ["H", "2i", 0.3605, 0.581, 0.2811], ["H", "2i", 0.3969, 0.3832, 0.519], ["H", "2i", 0.3894, -0.005, 0.0641], ["H", "2i", 0.4538, 0.2541, 0.1303], ["B", "2i", 0.025, 0.7141, 0.7546], ["O", "2i", 0.0845, 0.2722, 0.3667], ["O", "2i", 0.2379, 0.8, 0.7738], ["O", "2i", 0.4535, 0.6837, 0.0722], ["S", "2i", 0.4601, 0.1155, 0.3053], ["F", "2i", 0.0033, 0.8194, 0.8676], ["F", "2i", 0.0441, 0.4854, 0.2593]], "relaxed_in": "r²SCAN+rVV10", "before_relaxation": {"source": "a measured one from the Crystallography Open Database", "space_group": "P-1", "cell": {"a": 7.963, "b": 8.015, "c": 10.948, "alpha": 103.9, "beta": 101.58, "gamma": 113.13}, "sites": [["C", "2i", 0.0129, 0.2495, 0.4635], ["C", "2i", 0.0883, 0.2062, 0.6842], ["C", "2i", 0.1492, 0.2651, 0.5834], ["C", "2i", 0.1755, 0.7877, 0.5508], ["C", "2i", 0.2188, 0.221, 0.7951], ["C", "2i", 0.2624, 0.6031, 0.0553], ["C", "2i", 0.2955, 0.8153, 0.673], ["C", "2i", 0.345, 0.3381, 0.5975], ["C", "2i", 0.3768, 0.1114, 0.1361], ["C", "2i", 0.4154, 0.298, 0.8087], ["C", "2i", 0.4793, 0.3564, 0.7096], ["H", "2i", 0.0448, 0.8446, 0.324], ["H", "2i", 0.1754, 0.179, 0.8622], ["H", "2i", 0.1936, 0.5945, 0.9672], ["H", "2i", 0.2194, 0.4726, 0.0593], ["H", "2i", 0.2228, 0.7943, 0.4782], ["H", "2i", 0.2348, 0.6818, 0.1241], ["H", "2i", 0.239, 0.0769, 0.1117], ["H", "2i", 0.3874, 0.5921, 0.2816], ["H", "2i", 0.3878, 0.3763, 0.529], ["H", "2i", 0.3951, 0.0141, 0.0745], ["H", "2i", 0.4497, 0.239, 0.1311], ["B", "2i", 0.0234, 0.7125, 0.7538], ["O", "2i", 0.0834, 0.2715, 0.3662], ["O", "2i", 0.2354, 0.7964, 0.7729], ["O", "2i", 0.4673, 0.6919, 0.0776], ["S", "2i", 0.4624, 0.1189, 0.3039], ["F", "2i", 0.0011, 0.8144, 0.8641], ["F", "2i", 0.045, 0.4806, 0.2602]]}}, "values": {"formation_energy_eV_per_atom": -0.548, "energy_above_hull_meV_per_atom": 169, "cohesive_energy_eV_per_atom": 5.04, "band_gap_eV": 2.38, "gap_is_direct": false, "least_direct_gap_eV": 2.47, "density_g_per_cm3": 1.61, "volume_Å3_per_atom": 9.66, "magnetic_order": "none", "covalent_groups_of_non_metals_per_formula_unit": {"C11H11BF2O3S": 1}, "dimensions_of_bonding": 0, "is_polar": false, "nearest_neighbours_Å": {"C–H": 1.08, "C–O": 1.3, "B–F": 1.38, "C–C": 1.38, "C–S": 1.73}, "neighbours": {"C1 and C10": "1 O at 1.31 to 1.34 Å and 2 C at 1.39 to 1.45 Å", "C2, C4, C5, C8 and C11": "1 H at 1.08 Å and 2 C at 1.38 to 1.41 Å (C–C–C 119 to 122°)", "C3": "3 C (1 at 1.40, 1 at 1.41 and 1 at 1.45 Å)", "C6": "3 H at 1.09 Å and 1 O at 1.43 Å", "C7": "1 O at 1.30 Å, 1 C at 1.39 Å (O–C–C 123°) and 1 S at 1.73 Å", "C9": "3 H at 1.09 Å and 1 S at 1.80 Å", "H1, H2, H3, H4, H5, H6, H7, H8, H9, H10 and H11": "1 C at 1.08 to 1.09 Å", "B": "2 F at 1.38 and 1.39 Å and 2 O at 1.47 and 1.49 Å", "O1 and O2": "1 C at 1.30 to 1.31 Å and 1 B at 1.47 to 1.49 Å (C–O–B 120 to 122°)", "O3": "2 C at 1.34 and 1.43 Å (118° apart)", "S": "2 C at 1.73 and 1.80 Å (102° apart)", "F1 and F2": "1 B at 1.38 to 1.39 Å"}, "lowest_mixture_of_other_formulas": [{"formula": "C", "share_of_atoms": 0.328}, {"formula": "CH4", "space_group": "I-43m", "share_of_atoms": 0.259, "formation_energy_eV_per_atom": -0.258, "structure_is_from": "the Materials Project"}, {"formula": "H2BOF3·H2O", "space_group": "P2_1/c", "share_of_atoms": 0.23, "formation_energy_eV_per_atom": -1.934, "structure_is_from": "the Materials Project"}, {"formula": "H3BO3", "space_group": "P3_2", "share_of_atoms": 0.081, "formation_energy_eV_per_atom": -1.633, "structure_is_from": "the Materials Project"}, {"formula": "H2O", "space_group": "R-3", "share_of_atoms": 0.069, "formation_energy_eV_per_atom": -1.067, "structure_is_from": "the Materials Project"}, {"formula": "S", "share_of_atoms": 0.035}], "energy_above_that_mixture_meV_per_atom": 169}, "measured": ["Measured at 100 K: a = 7.963 Å, b = 8.015 Å, c = 10.948 Å, α = 103.90°, β = 101.58° and γ = 113.13° (Journal of Materials Chemistry C, 2017; COD 7236781). The relaxed volume is 4.8% smaller. In the measured cell, the relaxed fractional coordinates put every atom but H within 0.10 Å of its measured place, and every H within 0.21 Å. A measured place of H is often rough, above all where it was found with X-rays, which hardly see H and put it too near the atom that it is bonded to."], "notes_on_the_results": {"notes": ["The strongest bonds, judged by their lengths, form separate C₁₁H₁₁BO₃SF₂ groups, and the shortest contact between those is H–H at 2.11 Å. Between atoms other than H it is C–F at 2.96 Å.", "The formation energy is relative to graphite, H₂ molecules, α-rhombohedral B, O₂ molecules, orthorhombic S₈ and F₂ molecules.", "No moments survive from a start with parallel spins.", "The band gap is indirect, from the zone-boundary point k = (0, 0.5, −0.5) to Γ. The least direct gap lies at a point near k = (0.05, 0.2, −0.2). Here k is in the reciprocal axes of the conventional cell."]}, "run_times": {"relaxation_and_ground_state": ["The learned potential PET-MAD, first guess at the structure, which DFT may not use (58 atoms): 31 s on 4 vCPUs (Intel Xeon).", "r²SCAN+rVV10 single point (58 atoms, 18 k-points, spin-polarised): 14 s on 16 vCPUs (Intel Xeon).", "r²SCAN+rVV10 relaxation, 3 runs (58 atoms): from 15 s (18 k-points, 2 steps) to 42 s (18 k-points, 16 steps) on 16 vCPUs (Intel Xeon), summing to 95 s.", "r²SCAN+rVV10 single point with band energies, 3 runs (58 atoms, 18 k-points): from 8 s (bands at 15 k-points) to 37 s (bands at 94 k-points) on 16 vCPUs, summing to 70 s.", "Together these used 50 vCPU-minutes."]}}